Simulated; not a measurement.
{"formula": "YAgTe2", "space_group": "P-42_1m", "property": "point defect", "of": {"defect": "Ag vacancy"}, "method": {"name": "r²SCAN+rVV10 supercell at one k-point, searched from several starting structures in PBEsol, corrected for its size, and set against HSE06's band edges", "program": "VASP 6.6.1, with our DFT code for the band edges and the permittivity, and pydefect 0.10.1 for the correction", "known_error": "This sort of defect wasn't checked systematically, but donors' levels deeper than 0.1 eV were 0.4 eV from measured ones on average, and anion vacancies' 0.6 eV; formation energies were 0.5 eV off for Schottky and Frenkel pairs, nearly all in halides, and a like calculation of neutral oxygen vacancies was 0.8 eV off."}, "notes": ["Charges from +1 to −1 were calculated, in a supercell of 48 atoms whose images lie 10.1 Å apart. There, at one mean-value k-point, away from Γ, VASP relaxed six defect structures with PBEsol, and then, with r²SCAN+rVV10, the best at each charge that the defect held. A relaxation stops, often at its first step in the second functional, once it is predicted to gain under 4 meV more in the first or 8 meV in the second, and that gain is counted. One that runs out of steps may have up to 50 meV left. The size correction (after Kumagai and Oba) uses a static permittivity of 16.3 to 17.8 by axis.", "The remaining notes are on the crystal's structure and ground state.", "r²SCAN+rVV10 puts Cu's and Ag's filled d levels too high, so such a compound's gap is typically 0.6 to 1.1 eV too narrow, and can close."], "caution": "The crystal's structure or ground state is in some doubt; see the notes after the results.", "structure": {"cell": {"a": 7.114, "c": 4.633}, "sites": [["Ag", "2a", 0, 0, 0], ["Y", "2c", 0, 0.5, 0.2001], ["Te", "4e", 0.2026, 0.7026, 0.7129]], "relaxed_in": "r²SCAN+rVV10", "starting_structure": "a calculated one from the Materials Project"}, "values": {"host_band_gap_eV": 1.45, "stable_charges": [0, -1], "transition_levels": [{"charges": "0/-1", "above_valence_band_eV": 0.02, "below_conduction_band_eV": 1.43, "kind": "shallow acceptor"}], "formation_energy_with_fermi_level_at_valence_band_top_eV": {"0": 0.77, "-1": 0.79}, "formation_energy_with_fermi_level_in_mid_gap_eV": 0.06, "growth_for_these_energies": {"favours_the_defect": "most", "chemical_potentials_from_elements_at_0_K_eV": {"Ag": -0.08}, "in_equilibrium_with": ["solid Ag₂Te from the Materials Project", "solid Y₂Te₃ from the Materials Project", "solid YTe₃ from the Materials Project"]}, "opposite_growth": {"chemical_potentials_from_elements_at_0_K_eV": {"Ag": 0.0}, "in_equilibrium_with": ["elemental Ag"], "adds_to_formation_energy_eV": 0.08}}, "ground_state": {"method": "r²SCAN+rVV10", "program": "our DFT code", "energy_above_hull_meV_per_atom": 2, "magnetic_order": "none"}, "notes_on_the_results": {"notes": ["Aligned by the mean electrostatic potential, HSE06's valence-band top lies 0.23 eV below r²SCAN+rVV10's, and its conduction-band bottom 0.15 eV above r²SCAN+rVV10's, whose gap is 1.06 eV with the supercell's settings. These values leave out spin–orbit coupling, which narrows the ground state's gap by 0.03 eV. Unless it is said below, a deep level stays put while those edges move, so its depth changes by that edge's shift.", "The level (0/−1) is shallow: no deeper state of its hole was found by a search that began in PBEsol, and a hydrogen-like model with a calculated band mass of 0.42 free-electron masses binds it by roughly 0.019 eV.", "At a charge of −1, its 4 nearest Te (at first 2.88 Å away) move by under 0.05 Å on average.", "These energies put the crystal 2 meV per atom above its competing phases of other formulas, which is within the functional's error, so it is taken as level with them, which narrows the chemical potentials' range or fixes them.", "With the Fermi level less than 0.66 eV below the conduction-band bottom its energy is below zero, so it would form until it had pushed the Fermi level back.", "The remaining notes are on the crystal's structure and ground state.", "Only estimates put some other structures of this formula higher, so one may still be lower. They rest on stored DFT results in our DFT code's r²SCAN, shifted by a fit to the scale of our DFT code's r²SCAN+rVV10. Only the shift depends on structures that a learned potential relaxed."]}, "run_times": {"this_property": ["Our DFT code, r²SCAN single point, 2 runs (8 atoms): 10 s (48 k-points) and 25 s (160 k-points) on 4 vCPUs.", "Our DFT code, r²SCAN single point with band energies, 5 runs (8 atoms): from 9 s (48 k-points, bands at 6 k-points) to 16 s (48 k-points, bands at 46 k-points) on 4 vCPUs, summing to 64 s.", "Our DFT code, HSE06 single point with band energies (8 atoms, 64 k-points, bands at 2 k-points): 65 s on 16 vCPUs (AMD EPYC).", "Our DFT code, r²SCAN DFPT Γ-point phonons, permittivity and Born charges with their ground state (8 atoms, 90 k-points, further k-points of its own for the field's response): 65 s on 16 vCPUs (AMD EPYC).", "pydefect, finite-size charge corrections, 5 runs: 2 to 3 s each on 4 vCPUs (AMD EPYC), summing to 11 s.", "Its runs, timed or not, include those on the perfect crystal, and any on an element, but not those behind its hull of competing phases."]}}